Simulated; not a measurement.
{"formula": "PbSe", "space_group": "Fm-3m", "property": "the optical frequencies, with the atoms that move in each", "method": {"name": "lattice dynamics at Γ, starting from the crystal as relaxed in rev-vdW-DF2", "program": "VASP 6.6.1", "run_in": "rev-vdW-DF2", "as_run": ["VASP calculated the vibrations at Γ from displacements in rev-vdW-DF2, for the relaxed crystal."], "in_general": "The harmonic frequencies at the zone centre of the primitive cell are calculated in the ground state's own method and magnetic order, for a metal or an insulator. They leave out the longitudinal shift, anharmonicity and the rest of the zone, so they can't show that a crystal is stable. Against 15 or more crystals' measurements, r²SCAN's and HSE06's highest frequency was typically 2 or 3% off, more if soft. Our DFT code gives the force constants, or VASP the forces on displaced atoms, from which our own scripts take them. The scripts impose the crystal's symmetry and the acoustic sum rule, and find the modes."}, "notes": ["VASP calculated the vibrations at Γ from displacements in rev-vdW-DF2, for the relaxed crystal."], "structure": {"cell": {"a": 6.165}, "sites": [["Pb", "4a", 0, 0, 0], ["Se", "4b", 0.5, 0.5, 0.5]], "relaxed_in": "rev-vdW-DF2", "starting_structure": "a measured one from the Crystallography Open Database"}, "values": {"lowest_optical_vibration_at_Γ_in_cm⁻¹": 48, "highest_vibration_at_Γ_without_the_longitudinal_shift_in_cm⁻¹": 48}, "notes_on_the_results": {"notes": ["Optical vibrations at Γ in cm⁻¹: 48 (×3). Its kinetic energy is 72% Se and 28% Pb. In a polar crystal these are the transverse frequencies.", "Each element's frequency in cm⁻¹, if one of its atoms moved in every primitive cell, all in step, with the other atoms held, as a root mean square over sites and directions: Pb 25 and Se 41. The root mean square of all the frequencies at Γ, with the three acoustic ones as zero, is 34 cm⁻¹."]}, "run_times": {"this_calculation": ["VASP, rev-vdW-DF2 forces in one displaced cell for Γ phonons, 4 runs (2 atoms): from 28 s (9×9×9 k-mesh) to 55 s (14×14×14 k-mesh) on 16 vCPUs (Intel Xeon), summing to 2.8 min."]}}